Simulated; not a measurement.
{"formula": "BiCrPaO5", "space_group": "C2/c", "property": "effective masses", "method": {"name": "r²SCAN+U without spin–orbit coupling or phonons, as the bare bands' conductivity masses, averaged over each edge's carriers at 300 K", "program": "The DFT code and BoltzTraP2 26.3.1"}, "notes": ["A carrier's mass is the harmonic mean over directions.", "The distance to the next band is the least at one k-point, among the states within 0.1 eV of the edge.", "The moments are held in their order, which a real crystal may have lost at 300 K. Another order, even of nearly the same energy, can halve or double a heavy mass.", "These masses can depend strongly on the U, and with the same U two codes differed by a quarter in one of our tests. Real carriers in such a crystal may hop as small polarons, which are left out.", "In reality an actinide's 5f bands are much changed by spin–orbit coupling and by correlation, which are left out, so the figures for any edge that is made of them are only a rough guide.", "Coordinates of k are in the reciprocal axes of the conventional cell.", "The remaining notes are on the crystal's structure and ground state.", "Few compounds of Pa have been made, so a missing competing phase is likelier than usual.", "The ground state's two gaps alone don't show whether spin–orbit coupling has inverted the bands.", "In our tests on oxides, the gap in r²SCAN with a U missed measured ones by 0.5 eV on average, and was about as often too wide as too narrow.", "r²SCAN+U can choose the wrong magnetic order, or give one to a crystal that really has none."], "caution": "Some of these results are doubtful; see the notes after them.", "values": {"electron_mass_mₑ": 1.5, "electron_masses_by_direction_mₑ": {"at 20° from [101]": 1.1, "along b": 1.7, "at 9° from [10−1]": 1.9}, "electron_density_of_states_mass_mₑ": 1.5, "effective_density_of_conduction_states_at_300_K_per_cm3": 4.4e+19, "conduction_bottom_at": "Γ", "distance_to_the_next_conduction_band_of_its_spin_eV": 0.98, "hole_mass_mₑ": 8.0, "hole_masses_by_direction_mₑ": {"along b": 5.5, "at 13° from a": 8.6, "at 13° from the normal to the ab plane": 13}, "hole_density_of_states_mass_mₑ": 11, "effective_density_of_valence_states_at_300_K_per_cm3": 9.3e+20, "valence_top_at": "zone-boundary point k = (0, 1, 0.5)", "distance_to_the_next_valence_band_of_its_spin_eV": 0.01}, "structure": {"cell": {"a": 6.831, "b": 9.677, "c": 8.148, "beta": 108.68}, "sites": [["Bi", "4e", 0, 0.3306, 0.25], ["Cr", "4e", 0, 0.6641, 0.25], ["Pa", "4a", 0, 0, 0], ["O", "4e", 0, 0.066, 0.25], ["O", "8f", -0.0219, 0.217, 0.9402], ["O", "8f", 0.1559, 0.5072, 0.3993]], "relaxed_in": "r²SCAN+U (U = 1 eV on Cr)", "starting_structure": "a calculated one from the Alexandria database"}, "ground_state": {"method": "r²SCAN+U", "program": "dft", "energy_above_hull_meV_per_atom": 364, "magnetic_order": "antiferromagnetic"}, "notes_on_the_results": {"notes": ["HSE06 puts the valence top at Γ, so the holes' masses may differ from these.", "The gap of these bands, 0.25 eV, is well under HSE06's, 0.89, but HSE06 can overstate the gaps of such compounds, so either may be the nearer.", "The real crystal may be a metal, without these band edges."], "on_the_method": {"known_error": "We have no test on magnets or on bands as narrow as its holes', whose masses depend strongly on the functional and the U, and whose real carriers often hop as small polarons."}}, "run_times": {"this_property": ["r²SCAN+U single point with band energies, 6 runs (16 atoms, 160 k-points, spin-polarised): from 68 s (bands at 1 k-point) to 3.5 min (bands at 320 k-points) on 16 vCPUs (Intel Xeon), summing to 12 min.", "BoltzTraP2, band interpolation and Boltzmann transport (16 atoms, 6 bands, 420 irreducible k-points): 6 s on 4 vCPUs (AMD EPYC).", "Together these used 3.3 vCPU-hours."]}}